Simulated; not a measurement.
{"title": "Diffusion of Pd through Ti₂AlC, by Al vacancies", "series": ["Guests in Ti₂AlC, on the Al site", "Pd in conducting carbides, on a metal's site"], "method": "Plane-wave PAW DFT in our DFT code, in a neutral periodic cell of the ideal crystal, of fixed size, at 0 K, with no zero-point energy or spin–orbit coupling. The learned potential PET-OMat-S 1.0 proposed starting structures, and gives none of the values. r²SCAN relaxed them with quicker settings: a 2×2×2 k-mesh, a smearing of 0.2 eV, coarser grids, larger cores for a host's late metals, and plane waves that fade out around 390 eV. r²SCAN's energies are single points at those structures, on a 6×6×5 mesh (interpolated from a coarser one) with that cutoff at 390 eV and a search for lower electronic and magnetic states, and are extrapolated from a smearing of 0.1 eV to none. PBEsol, RPBE and optB86b-vdW gave single points on the coarse mesh, with spin only where r²SCAN has moments and with those structures stretched to each one's own lattice, and take r²SCAN's correction for the mesh.", "search": "The potential found 9 forms and tried 42 paths between them. r²SCAN then made 6 relaxations, screened the saddles that could matter by single points, and made 6 climbing-image elastic bands, from bent starts. No saddle's vibrations were calculated. The search allows one vacancy, within 6.1 Å of the guest, and at most one host atom on a wrong site, so it leaves out clusters of vacancies. This is diffusion through the perfect lattice, while in a real film grain boundaries are often much faster.", "definitions": "The migration barrier is the highest saddle of the lowest path found on which the guest can travel without end, over the defect's lowest form. The pair has to travel as a whole, so the vacancy must also get round the guest, or leave it and come back. A binding energy is positive where the two attract. The activation energies are the highest saddle over the lone guest on its site, with and without the cost of making the vacancy, and hold at low temperature while few guests are paired. But where a vacancy costs less than the binding energy, most guests on these sites are paired in equilibrium, so the one with equilibrium vacancies counts from the pair, and equals the migration barrier. Clusters aren't allowed for. A guest that prefers another sort of site has to pay that difference too. A removed host atom joins its own pure element (hexagonal close-packed Ti; face-centred cubic Al; diamond), so energies for different sites aren't for one equilibrium. A relaxation volume is by how much the defect would swell the crystal at a fixed shape (which the bulk modulus also assumes), and directions are on the conventional cell's three axes.", "known_errors": "Against measurements, the main method's activation energies with equilibrium vacancies, taken at a pure element's chemical potential or midway between the two and not at these records' narrower limits, were 51% off on average (2.25 eV, and at worst 101% too high, for Mo in MoSi₂) for 10 cases in TiC, ZrC, NbC, NiAl, MoSi₂, TiSi₂, CoSi₂ and TiN, and 9 were too high. That misses our mark for the values. The other functionals erred alike. The cell's size and the search's limits explain a part. The rest, which wasn't tested, is probably that real samples are off stoichiometry, and diffuse by clusters of defects or along boundaries. So diffusion in a real film may be many decades faster. The barrier wasn't checked apart from the other terms. In tests, a final mesh 1.6 times as dense moved 9 barriers by 0.01 eV on average (0.4% of their size, and 0.03 eV at most), and 21 vacancies' formation energies by 0.03 eV on average (1.4% of their size, and 0.13 eV at most). Cells of twice the size moved 14 barriers by 0.09 eV on average (3.0% of their size, and 0.39 eV at most), and 12 vacancies' formation energies by 0.07 eV on average (2.3% of their size, and 0.29 eV at most). VASP in our DFT code's place moved 7 barriers by 0.01 eV on average (0.3% of their size, and 0.02 eV at most), and 4 vacancies' formation energies by 0.01 eV on average (0.3% of their size, and 0.02 eV at most). The search can miss a lower path or form. Of 53 routes that a test searched again, twice as hard and with other potentials, 4 ended with a saddle or a resting form over 0.1 eV lower, and 2 with one that much higher, by up to 23% of the barrier. Binding energies are less sure in proportion. The denser mesh moved 7 of them by 0.03 eV on average (9% of their size, and 0.06 eV at most), and the larger cells moved 10 by 0.04 eV (10%, and 0.14 eV at most).", "host": {"name": "Ti₂AlC", "structure": "layered MAX phase", "space_group": "P6_3/mmc (194)", "r²SCAN lattice constants, Å": [3.055, 3.055, 13.717], "r²SCAN bulk modulus, GPa": 147, "supercell": "128 sites, at least 12.22 Å from their images", "formation energy, eV per atom": {"r²SCAN": -0.83, "PBEsol": -0.77, "RPBE": -0.74, "optB86b-vdW": -0.77}, "r²SCAN mean Bader charges, e": {"Ti": 1.45, "Al": -0.82, "C": -2.07}}, "values": {"migration barrier, eV": {"r²SCAN": 0.89, "PBEsol": 0.91, "RPBE": 0.85, "optB86b-vdW": 0.86}, "vacancy's formation energy, eV": {"against pure Al": {"r²SCAN": 3.05, "PBEsol": 3.01, "RPBE": 2.76, "optB86b-vdW": 3.0}}, "activation energy with equilibrium vacancies, eV": {"against pure Al": {"r²SCAN": 3.77, "PBEsol": 3.75, "RPBE": 3.45, "optB86b-vdW": 3.7}}, "binding energy of the lowest pair, eV": {"r²SCAN": 0.17, "PBEsol": 0.18, "RPBE": 0.16, "optB86b-vdW": 0.15}, "activation energy at a fixed concentration of vacancies, eV": {"r²SCAN": 0.72, "PBEsol": 0.74, "RPBE": 0.68, "optB86b-vdW": 0.71}, "r²SCAN binding energy of a pair 5.29 Å apart, eV": 0.09, "the path's highest hop that moves the guest": {"in which": "the guest moves 3.37 Å", "its top over the lowest pair, eV": {"r²SCAN": 0.23, "PBEsol": 0.23, "RPBE": 0.19, "optB86b-vdW": 0.18}}, "directions": "That barrier is for travel within the (0 0 1) plane or any equivalent. No way in all three dimensions was established. A vacancy that goes further than 6.1 Å from the guest wasn't tried, and might open more directions at that barrier.", "agreement": "r²SCAN, PBEsol, RPBE and optB86b-vdW put the migration barrier from 0.85 to 0.91 eV, a spread of 7% of r²SCAN's value."}, "rates": {"about": "Each is log₁₀ of a rate in s⁻¹, as ν exp(−E/kT) with that functional's energy. ν is 3.8 THz, the frequency in a sine-shaped well of the limiting hop's r²SCAN height, length and mass. That leaves out the entropy and the number of equivalent hops, which can add two or more decades, and an error of 0.1 eV is 0.75 decades at 400 °C.", "one pair's passages over the highest saddle": {"100 °C": {"r²SCAN": 0.5, "PBEsol": 0.3, "RPBE": 1.1, "optB86b-vdW": 1.0}, "400 °C": {"r²SCAN": 5.9, "PBEsol": 5.7, "RPBE": 6.2, "optB86b-vdW": 6.2}, "800 °C": {"r²SCAN": 8.4, "PBEsol": 8.3, "RPBE": 8.6, "optB86b-vdW": 8.6}}}, "the lowest form, in r²SCAN": {"form": "The guest is on a site of Al, 0.17 Å from its centre. Empty site: Al (3.2 Å from the guest).", "guest's nearest atoms' distances, Å": {"Ti": [2.83, 2.83, 2.85, 2.86, 2.92, 2.92], "Al": [2.86, 2.89, 2.96, 3.04, 3.26]}, "guest's Bader charge, e": -1.74, "guest's Bader volume, Å³": 27.8, "guest's moment, μB": 0.0, "relaxation volume, Å³": -1.7, "atoms around the guest (x y z from it, Å)": "Ti 0.12 1.65 2.29; Ti 0.12 1.65 -2.30; Ti -1.40 -0.98 2.28; Ti -1.40 -0.98 -2.28; Al -1.40 2.49 0.00; Al -2.89 -0.09 0.00; Ti 1.63 -0.93 -2.24; Ti 1.63 -0.93 2.24; Al 1.64 2.46 0.00; Al -1.38 -2.71 0.00; Al 3.26 -0.01 0.00"}, "the highest saddle, in r²SCAN": {"on a hop in which": "an atom of Al moves 3.31 Å", "that atom's nearest atoms' distances, Å": {"Al": [2.58], "Pd": [2.61], "Ti": [2.68, 2.68, 3.05, 3.05, 3.06, 3.06]}, "guest's nearest atoms' distances, Å": {"Al": [2.54, 2.61, 3.17], "Ti": [2.75, 2.75, 2.81, 2.81]}, "guest's moment, μB": 0.08, "relaxation volume, Å³": 1.1, "atoms around the guest (x y z from it, Å)": "Al 0.78 2.42 0.00; Al 1.87 -1.82 0.00; Ti 0.76 -1.19 -2.36; Ti 0.76 -1.19 2.36; Ti -0.74 1.44 2.30; Ti -0.74 1.44 -2.30; Al -2.26 2.23 0.00; Ti -2.26 -1.20 2.26; Ti -2.26 -1.20 -2.26"}, "path": {"about": "Energies here are r²SCAN's with the quicker settings, over form A, which is the lowest with the final ones. These hops can be repeated without end, and each round advances the guest by 2.65 Å along [2 1 0] on average.", "forms": {"A": {"energy, eV": 0.0, "form": "The guest is on a site of Al, 0.17 Å from its centre. Empty site: Al (3.2 Å from the guest)."}}, "hops": [{"from": "A", "to": "A", "in which": "an atom of Al moves 3.02 Å", "top, eV": 0.43}, {"from": "A", "to": "A", "in which": "the guest moves 3.37 Å", "top, eV": 0.24}, {"from": "A", "to": "A", "in which": "an atom of Al moves 3.31 Å", "top, eV": 0.89}]}, "run_times": ["r²SCAN relaxation of the perfect supercell, in our DFT code (128 atoms): 74 s on 16 vCPUs (AMD EPYC).", "r²SCAN single points at the full cutoff, on the fine mesh with a search for lower electronic states, and on the coarse mesh, in our DFT code, 2 runs (127 to 128 atoms): 352 to 357 s each on 32 vCPUs (AMD EPYC).", "single points in PBEsol, RPBE, optB86b-vdW, in our DFT code, 2 runs (127 to 128 atoms): 167 to 175 s each on 8 vCPUs (AMD EPYC).", "relaxations of a reference crystal or molecule in each functional, in our DFT code, 10 runs (1 to 8 atoms): 4 to 49 s each on 8 vCPUs (AMD EPYC, Intel Xeon).", "a search for forms and paths with the learned potential PET-OMat-S 1.0, which only proposes structures (127 atoms): 514 s on 8 vCPUs (AMD EPYC).", "a stretch of the search for the lowest path, which is many r²SCAN relaxations and elastic bands, in our DFT code (127 atoms): 161 s on one H100.", "r²SCAN single points at the full cutoff, on the fine mesh with a search for lower electronic states, and on the coarse mesh, in our DFT code, 6 runs (127 to 128 atoms): 62 to 104 s each on one H100.", "single points in PBEsol, RPBE, optB86b-vdW, in our DFT code, 2 runs (127 to 128 atoms): 34 to 79 s each on one H100.", "a search for single sites' forms with the learned potential PET-OMat-S 1.0, which only proposes structures, 2 runs (127 to 128 atoms): 97 to 171 s each on 4 vCPUs (AMD EPYC, Intel Xeon).", "r²SCAN relaxations of one site, in our DFT code, 2 runs (127 to 128 atoms): 98 to 127 s each on 8 vCPUs (AMD EPYC, AMD EPYC 9755)."]}